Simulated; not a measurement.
{"material": "Cu₂As on GaN(10-10)", "family": "contacts to nitride semiconductors", "design": {"semiconductor": "GaN", "face": "(10-10)", "contact": "Cu2As"}, "name": "Cu₂As on GaN(10-10)", "semiconductor": "GaN", "semiconductor_face": "(10-10)", "contact": "Cu2As", "contact_structure": "relaxed from COD 1527863", "contact_space_group": "P4/nmm", "spin": "none, so any magnetic order is left out", "terminating_element": null, "segregated_element": null, "method": "Periodic cells of alternating semiconductor and contact, each with two interfaces and its own orientation of the contact, which takes the strain. The learned potential PET-MAD chose each cell's endings and arrangement. Our DFT code then relaxed all but the semiconductor's middle in r²SCAN (PAW, 480 eV). A barrier joins r²SCAN's Fermi level to the bulk's HSE06 band edges through the electrostatic potential in that middle, with spin–orbit coupling in the valence edge. It and the interface energy are means of the cell's two interfaces. The interface energy is against the bulk semiconductor and the strained contact, whose strain energy is the learned potential's, at the chemical potentials given, which are in the middle of any range that is left free, and against the pure element for any added atoms. That with no reservoir has each cell at the potentials that favour it least, of those that the two crystals allow. A relaxation has settled once its forces are under 0.12 eV/Å and the next step promises under 0.03 eV, or once they are under 0.35 eV/Å and two steps have gained under 0.03 eV.", "check_against_measurements": {"summary": "This method failed its comparison with measurements on such contacts. Against published electron barriers of 13 contacts on GaN and AlN, it was 1.16 eV off (root mean square), though studies of n-type and p-type layers differ by more than that among themselves. Within one study, the difference between two contacts was 1.00 eV off, which is worse than the 0.42 eV of predicting none. AlGaN₂, BN, most compounds and interface energies are unchecked. That comparison came before the search was made to favour stoichiometric faces, and a rerun of most of its cases was still worse than predicting none. The calculated gaps of GaN and AlN are 3.15 and 5.61 eV, against a measured 3.43 (Liu et al., MRS Proceedings) and 6.02 (Physical Review B 82, 075208, 2010). So these values are this method's, and aren't known to be a real contact's.", "properties": {}}, "notes": ["arsenic's chemical potential is against its layers as r²SCAN relaxed them, which lie much further apart than in grey arsenic", "every interface is clean and at 0 K; the search lets the outer 3 to 4 Å of each crystal mix, which for a reactive metal can take up most or all of the contact, as that may be only 11 Å thick", "the search is short and can miss the lowest arrangement, and the barriers have no image lowering or band bending", "the k-mesh is shifted to leave out the zone's centre, so states at a band's very edge aren't sampled; a negative barrier means that the Fermi level lies in the band, and its size is rough", "VASP supplied the band edges' small steps from the k-mesh to the true extrema, and the spin–orbit shift", "in choosing the cells, any more or less N than a stoichiometric face has was priced at whichever end of the semiconductor's range of chemical potentials favours it least"], "electron_barrier_eV": 1.1, "hole_barrier_eV": 2.05, "hse06_band_gap_eV": 3.15, "interface_energy_J_per_m2": 1.37, "interface_energy_with_no_reservoir_J_per_m2": 1.37, "values_are": "means over the cells", "cells_without_a_result": 0, "barrier_standard_error_eV": 0.19, "barrier_standard_error_is": "from the 0.27 eV by which such a contact's cells usually scatter", "chemical_potentials_against_the_elements_eV": {"Ga": -0.65, "N": -0.65, "Cu": 0.01, "As": 0.01}, "cells": [{"contact_face": "(100)", "contact_strains_percent": [4.6, -4.9], "area_angstrom2": 66.2, "formula": "As21Cu41Ga64N64", "electron_barrier_eV": 1.28, "hole_barrier_eV": 1.87, "interface_energy_J_per_m2": 1.35, "k_mesh": [4, 4, 1], "largest_force_eV_per_angstrom": 0.079, "relaxation_settled": true, "thickest_mixed_layer_angstrom": 0.0, "contact_atoms": 62, "contact_atoms_over_3.6_angstrom_from_the_semiconductors": 44, "structure_from_the_learned_potential": {"lattice_angstrom": [[3.188, 5.194, 0.0], [-9.565, 5.194, 0.0], [3.453, 1.201, 35.931]], "species": ["As", "Cu", "As", "Cu", "Cu", "Cu", "Cu", "Cu", "Cu", "As", "As", "Cu", "As", "Cu", "Cu", "Cu", "As", "Ga", "N", "Ga", "N", "Ga", "N", "Ga", "N", "Ga", "N", "Ga", "N", "Ga", "N", "N", "Ga", "N", "Ga", "Ga", "Ga", "N", "Ga", "N", "N", "N", "N", "N", "N", "Ga", "Ga", "Ga", "Ga", "Ga", "N", "Ga", "N", "Ga", "N", "Ga", "N", "Ga", "N", "Ga", "N", "Ga", "N", "Ga", "N", "Ga", "N", "Ga", "N", "Ga", "N", "Ga", "N", "Ga", "N", "Ga", "N", "Ga", "N", "Ga", "N", "Ga", "N", "Ga", "N", "Ga", "N", "Ga", "N", "Ga", "N", "Ga", "N", "Ga", "N", "Ga", "N", "Ga", "N", "Ga", "N", "Ga", "N", "Ga", "N", "Ga", "N", "Ga", "N", "Ga", "N", "Ga", "N", "Ga", "Ga", "Ga", "Ga", "N", "N", "N", "N", "N", "N", "Ga", "Ga", "Ga", "Ga", "N", "N", "Ga", "Ga", "N", "N", "N", "N", "Ga", "Ga", "N", "N", "Ga", "Ga", "Ga", "Ga", "N", "N", "Cu", "As", "Cu", "Cu", "As", "Cu", "As", "Cu", "Cu", "Cu", "Cu", "Cu", "As", "Cu", "As", "Cu", "Cu", "As", "As", "As", "As", "Cu", "Cu", "Cu", "Cu", "Cu", "Cu", "Cu", "Cu", "Cu", "Cu", "Cu", "Cu", "As", "As", "As", "As", "As", "As", "Cu", "Cu", "Cu", "Cu", "Cu", "Cu"], "cartesian_positions_angstrom": [[1.438, 2.478, -14.288], [-2.846, 6.553, -14.134], [-1.8, 4.294, -14.2], [0.7, 4.813, -14.215], [-0.144, 0.565, -14.247], [-5.494, 8.51, -14.242], [-6.172, 3.893, -13.598], [-3.763, 3.027, -13.469], [-6.408, 6.462, -13.231], [-4.453, 5.428, -12.614], [-8.166, 4.975, -12.567], [-0.821, 5.73, -12.501], [-1.662, 0.998, -12.399], [1.628, 3.045, -12.045], [-1.624, 3.348, -12.006], [-4.513, 7.796, -11.948], [-2.04, 7.535, -11.707], [-4.765, 5.184, -10.13], [1.603, 3.265, -10.147], [1.607, 5.192, -10.112], [-1.592, 3.311, -10.069], [-1.579, 5.229, -10.048], [-4.809, 3.207, -10.041], [-7.993, 5.096, -10.046], [-4.771, 8.37, -10.037], [0.021, 2.618, -9.259], [-6.382, 5.803, -9.247], [-6.404, 7.768, -9.247], [0.011, 0.658, -9.209], [-3.144, 2.605, -9.192], [0.025, 5.859, -9.178], [-3.202, 5.814, -9.164], [-3.238, 7.761, -9.086], [0.002, 3.229, -7.38], [-6.373, 5.195, -7.352], [-6.381, 10.376, -7.357], [0.006, 5.181, -7.34], [-6.386, 8.416, -7.377], [-3.19, 5.171, -7.319], [-3.191, 3.227, -7.345], [-3.185, 8.437, -7.296], [-7.972, 5.83, -6.452], [-4.787, 5.838, -6.438], [-1.592, 5.827, -6.433], [1.599, 5.829, -6.439], [-7.977, 7.79, -6.448], [-1.581, 2.592, -6.442], [-4.803, 7.796, -6.424], [-1.584, 7.78, -6.414], [-1.592, 5.188, -4.589], [-1.593, 3.234, -4.604], [1.596, 5.191, -4.594], [1.593, 3.235, -4.606], [-4.784, 5.194, -4.59], [-4.78, 3.24, -4.59], [-7.971, 5.197, -4.598], [-4.787, 8.436, -4.594], [-3.188, 2.599, -3.682], [0.0, 5.836, -3.682], [0.0, 2.599, -3.682], [0.0, 0.642, -3.682], [-3.188, 7.792, -3.682], [-3.188, 5.836, -3.682], [-6.377, 7.792, -3.682], [-6.377, 5.836, -3.682], [0.0, 5.196, -1.841], [0.0, 3.239, -1.841], [0.0, 0.002, -1.841], [-6.377, 8.433, -1.841], [-3.188, 5.196, -1.841], [-3.188, 3.239, -1.841], [-6.377, 5.196, -1.841], [-3.188, 8.433, -1.841], [-1.594, 2.599, -0.92], [1.594, 5.836, -0.92], [1.594, 2.599, -0.92], [-7.971, 5.836, -0.92], [-4.783, 2.599, -0.92], [-1.594, 5.836, -0.92], [-4.783, 7.792, -0.92], [-4.783, 5.836, -0.92], [1.594, 5.196, 0.92], [1.594, 3.239, 0.92], [-7.971, 5.196, 0.92], [-4.783, 8.433, 0.92], [-1.594, 5.196, 0.92], [-1.594, 3.239, 0.92], [-4.783, 5.196, 0.92], [-4.783, 3.239, 0.92], [0.0, 2.599, 1.841], [0.0, 0.642, 1.841], [-6.377, 7.792, 1.841], [-6.377, 5.836, 1.841], [-3.188, 2.599, 1.841], [0.0, 5.836, 1.841], [-3.188, 7.792, 1.841], [-3.188, 5.836, 1.841], [0.0, 0.002, 3.682], [-6.377, 8.433, 3.682], [-6.377, 5.196, 3.682], [-3.188, 8.433, 3.682], [0.0, 5.196, 3.682], [0.0, 3.239, 3.682], [-3.188, 5.196, 3.682], [-3.188, 3.239, 3.682], [1.594, 2.599, 4.593], [-7.972, 5.837, 4.602], [-4.783, 7.795, 4.592], [-4.784, 5.84, 4.593], [-1.594, 2.597, 4.594], [1.594, 5.835, 4.604], [-4.781, 2.595, 4.589], [-1.592, 5.835, 4.599], [-4.783, 5.197, 6.422], [-1.579, 5.197, 6.436], [-7.979, 5.204, 6.442], [1.592, 5.199, 6.445], [-4.78, 3.243, 6.431], [1.594, 3.241, 6.438], [-1.596, 3.241, 6.44], [-4.782, 8.442, 6.437], [-3.189, 5.844, 7.322], [-6.372, 5.84, 7.349], [-3.184, 7.793, 7.327], [-6.374, 7.794, 7.335], [-3.193, 2.585, 7.337], [-0.001, 2.599, 7.341], [-0.006, 0.642, 7.373], [0.006, 5.828, 7.382], [-3.147, 5.213, 9.148], [-6.393, 5.203, 9.186], [-3.191, 3.268, 9.181], [-3.177, 8.457, 9.179], [0.008, 3.247, 9.194], [-6.401, 8.43, 9.191], [-6.408, 10.391, 9.229], [0.014, 5.208, 9.265], [-4.766, 5.891, 10.017], [-1.6, 5.885, 10.046], [-1.594, 2.593, 10.051], [-7.986, 7.703, 10.062], [-1.589, 7.8, 10.089], [-4.786, 7.88, 10.089], [-7.976, 5.771, 10.111], [1.598, 5.871, 10.164], [-7.958, 4.97, 11.885], [-4.505, 5.729, 11.926], [-1.969, 5.935, 12.01], [1.726, 5.446, 12.057], [-1.721, 3.516, 12.373], [-3.292, 8.064, 12.348], [1.656, 3.05, 12.428], [-4.115, 3.363, 12.462], [-5.656, 7.693, 12.578], [-0.185, 2.1, 13.562], [-0.492, 4.981, 13.946], [-7.44, 6.445, 13.934], [-4.78, 9.266, 14.129], [-5.563, 4.603, 14.123], [-1.86, 7.126, 14.261], [-2.605, 2.281, 14.282], [-2.994, 4.852, 14.311], [1.844, 5.355, 14.409], [-4.594, 5.764, 16.038], [-7.826, 7.512, 16.127], [-1.508, 4.067, 16.219], [-7.043, 5.23, 16.129], [-0.687, 1.794, 16.169], [-3.977, 3.287, 16.191], [-3.429, 7.932, 15.977], [-6.402, 9.517, 16.156], [0.041, 5.995, 16.261], [-6.198, 6.835, 17.97], [0.251, 3.389, 17.961], [-2.991, 5.076, 17.919], [-5.502, 4.273, 17.934], [-8.708, 6.007, 17.98], [-2.286, 2.572, 18.098], [-4.748, 8.856, 17.961], [1.639, 5.415, 18.089], [-1.564, 7.097, 18.18], [-4.588, 5.914, 19.724], [-7.816, 7.552, 19.797], [-1.531, 4.152, 20.164], [-7.026, 5.196, 19.822], [-0.655, 1.883, 19.939], [-3.861, 3.555, 19.841], [-3.065, 7.924, 20.027], [-6.477, 9.618, 20.009], [-0.063, 6.142, 19.941]]}, "structure_relaxed_in_r2scan": {"lattice_angstrom": [[3.188, 5.194, 0.0], [-9.565, 5.194, 0.0], [3.428, 1.126, 35.91]], "species": ["As", "Cu", "As", "Cu", "Cu", "Cu", "Cu", "Cu", "Cu", "As", "As", "Cu", "As", "Cu", "Cu", "Cu", "As", "Ga", "N", "Ga", "N", "Ga", "N", "Ga", "N", "Ga", "N", "Ga", "N", "Ga", "N", "N", "Ga", "N", "Ga", "Ga", "Ga", "N", "Ga", "N", "N", "N", "N", "N", "N", "Ga", "Ga", "Ga", "Ga", "Ga", "N", "Ga", "N", "Ga", "N", "Ga", "N", "Ga", "N", "Ga", "N", "Ga", "N", "Ga", "N", "Ga", "N", "Ga", "N", "Ga", "N", "Ga", "N", "Ga", "N", "Ga", "N", "Ga", "N", "Ga", "N", "Ga", "N", "Ga", "N", "Ga", "N", "Ga", "N", "Ga", "N", "Ga", "N", "Ga", "N", "Ga", "N", "Ga", "N", "Ga", "N", "Ga", "N", "Ga", "N", "Ga", "N", "Ga", "N", "Ga", "N", "Ga", "N", "Ga", "Ga", "Ga", "Ga", "N", "N", "N", "N", "N", "N", "Ga", "Ga", "Ga", "Ga", "N", "N", "Ga", "Ga", "N", "N", "N", "N", "Ga", "Ga", "N", "N", "Ga", "Ga", "Ga", "Ga", "N", "N", "Cu", "As", "Cu", "Cu", "As", "Cu", "As", "Cu", "Cu", "Cu", "Cu", "Cu", "As", "Cu", "As", "Cu", "Cu", "As", "As", "As", "As", "Cu", "Cu", "Cu", "Cu", "Cu", "Cu", "Cu", "Cu", "Cu", "Cu", "Cu", "Cu", "As", "As", "As", "As", "As", "As", "Cu", "Cu", "Cu", "Cu", "Cu", "Cu"], "cartesian_positions_angstrom": [[1.41, 2.494, -14.26], [-2.804, 6.599, -14.165], [-1.778, 4.313, -14.187], [0.707, 4.81, -14.148], [-0.157, 0.581, -14.268], [-5.491, 8.548, -14.237], [-6.195, 3.928, -13.642], [-3.772, 3.044, -13.457], [-6.395, 6.537, -13.18], [-4.449, 5.459, -12.647], [-8.164, 5.042, -12.58], [-0.842, 5.764, -12.478], [-1.655, 1.03, -12.385], [1.636, 3.101, -12.034], [-1.595, 3.374, -11.988], [-4.481, 7.865, -11.966], [-2.04, 7.564, -11.704], [-4.763, 5.188, -10.148], [1.602, 3.277, -10.123], [1.608, 5.204, -10.109], [-1.593, 3.314, -10.043], [-1.58, 5.226, -10.059], [-4.817, 3.213, -10.03], [-7.998, 5.095, -10.064], [-4.776, 8.371, -10.027], [0.022, 2.617, -9.25], [-6.381, 5.803, -9.253], [-6.405, 7.767, -9.245], [0.014, 0.66, -9.201], [-3.149, 2.603, -9.186], [0.023, 5.861, -9.173], [-3.205, 5.817, -9.168], [-3.248, 7.765, -9.084], [0.002, 3.231, -7.369], [-6.374, 5.195, -7.363], [-6.379, 10.374, -7.361], [0.006, 5.18, -7.342], [-6.385, 8.416, -7.369], [-3.192, 5.172, -7.327], [-3.193, 3.227, -7.34], [-3.185, 8.437, -7.291], [-7.97, 5.829, -6.451], [-4.789, 5.836, -6.44], [-1.593, 5.827, -6.434], [1.6, 5.829, -6.438], [-7.976, 7.789, -6.447], [-1.582, 2.591, -6.442], [-4.804, 7.794, -6.424], [-1.586, 7.78, -6.413], [-1.593, 5.189, -4.592], [-1.594, 3.235, -4.6], [1.596, 5.191, -4.596], [1.593, 3.235, -4.602], [-4.785, 5.195, -4.594], [-4.78, 3.241, -4.587], [-7.971, 5.197, -4.601], [-4.786, 8.435, -4.59], [-3.188, 2.599, -3.682], [0.0, 5.836, -3.682], [0.0, 2.599, -3.682], [0.0, 0.642, -3.682], [-3.188, 7.792, -3.682], [-3.188, 5.836, -3.682], [-6.377, 7.792, -3.682], [-6.377, 5.836, -3.682], [0.0, 5.196, -1.841], [0.0, 3.239, -1.841], [0.0, 0.002, -1.841], [-6.377, 8.433, -1.841], [-3.188, 5.196, -1.841], [-3.188, 3.239, -1.841], [-6.377, 5.196, -1.841], [-3.188, 8.433, -1.841], [-1.594, 2.599, -0.92], [1.594, 5.836, -0.92], [1.594, 2.599, -0.92], [-7.971, 5.836, -0.92], [-4.783, 2.599, -0.92], [-1.594, 5.836, -0.92], [-4.783, 7.792, -0.92], [-4.783, 5.836, -0.92], [1.594, 5.196, 0.92], [1.594, 3.239, 0.92], [-7.971, 5.196, 0.92], [-4.783, 8.433, 0.92], [-1.594, 5.196, 0.92], [-1.594, 3.239, 0.92], [-4.783, 5.196, 0.92], [-4.783, 3.239, 0.92], [0.0, 2.599, 1.841], [0.0, 0.642, 1.841], [-6.377, 7.792, 1.841], [-6.377, 5.836, 1.841], [-3.188, 2.599, 1.841], [0.0, 5.836, 1.841], [-3.188, 7.792, 1.841], [-3.188, 5.836, 1.841], [0.0, 0.002, 3.682], [-6.377, 8.433, 3.682], [-6.377, 5.196, 3.682], [-3.188, 8.433, 3.682], [0.0, 5.196, 3.682], [0.0, 3.239, 3.682], [-3.188, 5.196, 3.682], [-3.188, 3.239, 3.682], [1.594, 2.601, 4.596], [-7.971, 5.839, 4.598], [-4.782, 7.795, 4.593], [-4.783, 5.84, 4.59], [-1.593, 2.598, 4.598], [1.593, 5.836, 4.601], [-4.781, 2.596, 4.591], [-1.591, 5.835, 4.598], [-4.778, 5.197, 6.423], [-1.578, 5.198, 6.441], [-7.973, 5.206, 6.439], [1.592, 5.203, 6.446], [-4.774, 3.243, 6.427], [1.598, 3.244, 6.438], [-1.591, 3.242, 6.439], [-4.778, 8.444, 6.432], [-3.187, 5.847, 7.324], [-6.366, 5.847, 7.341], [-3.18, 7.795, 7.329], [-6.368, 7.798, 7.338], [-3.188, 2.59, 7.346], [0.004, 2.605, 7.35], [-0.001, 0.649, 7.358], [0.006, 5.833, 7.383], [-3.144, 5.219, 9.159], [-6.381, 5.211, 9.18], [-3.177, 3.275, 9.178], [-3.167, 8.468, 9.162], [0.02, 3.255, 9.202], [-6.386, 8.434, 9.188], [-6.4, 10.392, 9.211], [0.017, 5.217, 9.274], [-4.756, 5.902, 10.034], [-1.602, 5.909, 10.05], [-1.586, 2.604, 10.066], [-7.969, 7.706, 10.061], [-1.584, 7.83, 10.11], [-4.764, 7.902, 10.111], [-7.971, 5.778, 10.084], [1.612, 5.878, 10.144], [-8.0, 4.993, 11.872], [-4.588, 5.657, 11.948], [-1.955, 5.966, 12.003], [1.82, 5.398, 12.009], [-1.685, 3.553, 12.385], [-3.292, 8.109, 12.315], [1.661, 3.004, 12.446], [-4.121, 3.369, 12.456], [-5.637, 7.654, 12.57], [-0.202, 2.035, 13.539], [-0.594, 5.028, 14.046], [-7.441, 6.403, 13.923], [-4.809, 9.242, 14.115], [-5.602, 4.568, 14.178], [-1.865, 7.153, 14.24], [-2.602, 2.313, 14.288], [-3.085, 4.876, 14.283], [1.758, 5.314, 14.365], [-4.618, 5.79, 16.055], [-7.843, 7.49, 16.125], [-1.51, 4.044, 16.205], [-7.067, 5.207, 16.14], [-0.717, 1.758, 16.157], [-3.986, 3.301, 16.232], [-3.367, 7.902, 16.05], [-6.438, 9.538, 16.131], [-0.002, 6.043, 16.303], [-6.269, 6.794, 17.988], [0.224, 3.345, 17.927], [-3.031, 5.034, 17.898], [-5.546, 4.249, 17.949], [-8.734, 5.997, 17.986], [-2.287, 2.553, 18.122], [-4.803, 8.81, 17.948], [1.621, 5.369, 18.053], [-1.606, 7.055, 18.188], [-4.63, 5.894, 19.699], [-7.827, 7.575, 19.821], [-1.544, 4.154, 20.103], [-7.067, 5.154, 19.821], [-0.643, 1.89, 19.977], [-3.879, 3.541, 19.82], [-3.098, 7.924, 20.029], [-6.455, 9.651, 19.946], [-0.038, 6.118, 19.901]]}}, {"contact_face": "(110)", "contact_strains_percent": [5.7, -0.1], "area_angstrom2": 66.2, "formula": "As24Cu44Ga64N64", "electron_barrier_eV": 0.92, "hole_barrier_eV": 2.24, "interface_energy_J_per_m2": 1.38, "k_mesh": [4, 4, 1], "largest_force_eV_per_angstrom": 0.09, "relaxation_settled": true, "thickest_mixed_layer_angstrom": 0.0, "contact_atoms": 68, "contact_atoms_over_3.6_angstrom_from_the_semiconductors": 50, "structure_from_the_learned_potential": {"lattice_angstrom": [[3.188, 5.194, 0.0], [-9.565, 5.194, 0.0], [-3.992, 1.327, 37.393]], "species": ["Cu", "Cu", "Cu", "Cu", "As", "As", "As", "As", "Cu", "Cu", "Cu", "Cu", "Cu", "Cu", "As", "As", "As", "Cu", "As", "Cu", "Ga", "Ga", "Ga", "N", "N", "N", "N", "Ga", "N", "N", "Ga", "N", "Ga", "Ga", "N", "Ga", "N", "Ga", "Ga", "N", "Ga", "Ga", "N", "N", "N", "N", "N", "N", "Ga", "Ga", "Ga", "Ga", "Ga", "N", "Ga", "N", "Ga", "N", "Ga", "N", "Ga", "N", "Ga", "N", "Ga", "N", "Ga", "N", "Ga", "N", "Ga", "N", "Ga", "N", "Ga", "N", "Ga", "N", "Ga", "N", "Ga", "N", "Ga", "N", "Ga", "N", "Ga", "N", "Ga", "N", "Ga", "N", "Ga", "N", "Ga", "N", "Ga", "N", "Ga", "N", "Ga", "N", "Ga", "N", "Ga", "N", "Ga", "N", "Ga", "N", "Ga", "N", "Ga", "N", "Ga", "N", "Ga", "Ga", "Ga", "Ga", "N", "N", "N", "N", "N", "N", "Ga", "Ga", "N", "Ga", "Ga", "N", "N", "Ga", "Ga", "Ga", "N", "Ga", "N", "N", "Ga", "N", "N", "N", "N", "Ga", "Ga", "Ga", "Cu", "As", "Cu", "As", "As", "As", "Cu", "Cu", "Cu", "Cu", "Cu", "Cu", "As", "As", "As", "As", "Cu", "Cu", "Cu", "Cu", "Cu", "Cu", "Cu", "Cu", "As", "As", "As", "As", "Cu", "Cu", "Cu", "Cu", "Cu", "Cu", "Cu", "Cu", "As", "As", "As", "As", "Cu", "Cu", "Cu", "Cu", "Cu", "Cu", "Cu", "Cu"], "cartesian_positions_angstrom": [[-4.415, 9.122, -14.996], [0.985, 1.78, -14.88], [-3.806, 4.524, -14.81], [0.562, 6.349, -14.819], [-1.783, 7.47, -14.944], [2.833, 4.913, -14.841], [-1.223, 3.196, -14.692], [-6.104, 5.93, -14.717], [0.783, 4.15, -13.587], [-3.749, 6.852, -13.553], [-6.606, 7.987, -13.428], [-1.512, 5.447, -13.367], [-5.776, 3.888, -13.227], [-7.619, 5.629, -12.627], [-3.629, 4.732, -12.368], [0.631, 6.173, -12.294], [-4.703, 8.511, -12.066], [-1.45, 3.16, -12.062], [1.083, 2.513, -11.889], [-1.328, 7.403, -11.717], [1.538, 5.211, -10.149], [-7.978, 5.251, -10.141], [-4.735, 5.068, -10.111], [1.571, 3.233, -10.137], [-4.762, 8.461, -10.111], [-4.796, 3.153, -10.013], [-1.581, 3.314, -10.038], [-1.577, 5.213, -9.982], [-6.343, 5.829, -9.286], [-0.028, 0.638, -9.252], [-6.366, 7.777, -9.256], [-3.213, 5.826, -9.165], [-3.189, 7.761, -9.173], [-3.161, 2.61, -9.166], [0.025, 5.843, -9.116], [-0.046, 2.609, -9.161], [-6.38, 8.415, -7.412], [-6.371, 5.185, -7.374], [-6.385, 10.372, -7.372], [-3.205, 8.432, -7.35], [-3.19, 5.178, -7.311], [0.006, 5.181, -7.296], [0.008, 3.226, -7.33], [-3.179, 3.234, -7.316], [-7.971, 5.825, -6.476], [-4.797, 5.836, -6.447], [1.612, 5.826, -6.43], [-1.597, 5.835, -6.422], [-4.793, 7.792, -6.439], [-7.96, 7.779, -6.441], [-1.598, 7.792, -6.429], [-1.591, 2.589, -6.411], [-1.595, 5.193, -4.58], [-1.592, 3.24, -4.588], [1.599, 5.187, -4.584], [1.599, 3.231, -4.61], [-4.786, 5.195, -4.591], [-4.786, 3.241, -4.598], [-7.97, 5.196, -4.604], [-4.788, 8.434, -4.609], [-3.188, 2.599, -3.682], [0.0, 5.836, -3.682], [0.0, 2.599, -3.682], [0.0, 0.642, -3.682], [-3.188, 7.792, -3.682], [-3.188, 5.836, -3.682], [-6.377, 7.792, -3.682], [-6.377, 5.836, -3.682], [0.0, 5.196, -1.841], [0.0, 3.239, -1.841], [0.0, 0.002, -1.841], [-6.377, 8.433, -1.841], [-3.188, 5.196, -1.841], [-3.188, 3.239, -1.841], [-6.377, 5.196, -1.841], [-3.188, 8.433, -1.841], [-1.594, 2.599, -0.92], [1.594, 5.836, -0.92], [1.594, 2.599, -0.92], [-7.971, 5.836, -0.92], [-4.783, 2.599, -0.92], [-1.594, 5.836, -0.92], [-4.783, 7.792, -0.92], [-4.783, 5.836, -0.92], [1.594, 5.196, 0.92], [1.594, 3.239, 0.92], [-7.971, 5.196, 0.92], [-4.783, 8.433, 0.92], [-1.594, 5.196, 0.92], [-1.594, 3.239, 0.92], [-4.783, 5.196, 0.92], [-4.783, 3.239, 0.92], [0.0, 2.599, 1.841], [0.0, 0.642, 1.841], [-6.377, 7.792, 1.841], [-6.377, 5.836, 1.841], [-3.188, 2.599, 1.841], [0.0, 5.836, 1.841], [-3.188, 7.792, 1.841], [-3.188, 5.836, 1.841], [0.0, 0.002, 3.682], [-6.377, 8.433, 3.682], [-6.377, 5.196, 3.682], [-3.188, 8.433, 3.682], [0.0, 5.196, 3.682], [0.0, 3.239, 3.682], [-3.188, 5.196, 3.682], [-3.188, 3.239, 3.682], [1.593, 2.598, 4.581], [-7.968, 5.839, 4.588], [-4.777, 7.786, 4.585], [-4.778, 5.83, 4.609], [-1.598, 2.6, 4.593], [1.591, 5.841, 4.597], [-4.782, 2.602, 4.605], [-1.6, 5.839, 4.608], [-7.967, 5.194, 6.412], [1.591, 5.203, 6.43], [-4.771, 5.191, 6.442], [-1.604, 5.203, 6.44], [1.592, 3.247, 6.421], [-4.764, 8.431, 6.43], [-1.607, 3.248, 6.447], [-4.781, 3.236, 6.476], [0.009, 0.646, 7.316], [-6.369, 5.832, 7.332], [-6.37, 7.788, 7.296], [0.0, 2.591, 7.312], [-0.016, 5.845, 7.352], [-3.195, 7.786, 7.371], [-3.181, 2.599, 7.375], [-3.19, 5.828, 7.413], [-6.35, 8.454, 9.114], [-6.422, 5.219, 9.164], [-6.348, 10.414, 9.166], [-0.001, 5.178, 9.174], [-0.022, 3.243, 9.165], [-3.175, 5.194, 9.258], [-3.214, 8.441, 9.25], [-3.152, 3.245, 9.286], [-7.951, 7.827, 9.985], [-7.957, 5.926, 10.041], [1.583, 5.763, 10.014], [-1.572, 5.88, 10.117], [-4.803, 5.844, 10.137], [-1.544, 2.484, 10.112], [-4.787, 2.672, 10.143], [-4.837, 7.821, 10.147], [1.854, 4.821, 11.718], [-5.289, 5.12, 11.889], [-7.829, 5.771, 12.06], [-1.516, 5.931, 12.07], [-5.751, 8.785, 12.288], [-0.446, 2.156, 12.37], [-4.42, 3.044, 12.636], [0.603, 6.505, 13.232], [1.674, 2.867, 13.362], [-3.415, 5.405, 13.434], [-0.559, 4.273, 13.555], [-5.59, 6.763, 13.584], [-2.906, 3.349, 14.741], [-7.611, 5.813, 14.668], [-3.552, 7.535, 14.839], [1.404, 4.889, 14.942], [-5.824, 8.966, 14.81], [-0.621, 1.946, 14.819], [-5.401, 4.4, 14.869], [-1.235, 6.544, 14.993], [-3.262, 5.417, 16.115], [1.591, 2.66, 16.063], [-0.801, 4.154, 16.117], [-5.643, 6.666, 16.152], [-5.327, 4.549, 17.434], [-0.49, 1.91, 17.327], [-1.167, 6.206, 17.471], [-5.972, 8.808, 17.416], [-3.519, 7.666, 17.377], [1.285, 5.011, 17.422], [-3.019, 3.113, 17.286], [-7.759, 5.659, 17.412], [-5.656, 6.668, 18.737], [-0.86, 3.982, 18.677], [-3.246, 5.383, 18.679], [1.505, 2.71, 18.697], [-7.707, 5.842, 20.07], [-2.905, 3.237, 19.929], [-3.585, 7.521, 19.976], [1.219, 4.914, 19.918], [-5.899, 8.938, 19.957], [-1.115, 6.36, 20.018], [-5.365, 4.381, 20.007], [-0.616, 1.794, 20.155], [1.587, 2.871, 21.28], [-3.238, 5.364, 21.24], [-5.591, 6.574, 21.339], [-0.859, 4.12, 21.266]]}, "structure_relaxed_in_r2scan": {"lattice_angstrom": [[3.188, 5.194, 0.0], [-9.565, 5.194, 0.0], [-3.999, 1.316, 37.404]], "species": ["Cu", "Cu", "Cu", "Cu", "As", "As", "As", "As", "Cu", "Cu", "Cu", "Cu", "Cu", "Cu", "As", "As", "As", "Cu", "As", "Cu", "Ga", "Ga", "Ga", "N", "N", "N", "N", "Ga", "N", "N", "Ga", "N", "Ga", "Ga", "N", "Ga", "N", "Ga", "Ga", "N", "Ga", "Ga", "N", "N", "N", "N", "N", "N", "Ga", "Ga", "Ga", "Ga", "Ga", "N", "Ga", "N", "Ga", "N", "Ga", "N", "Ga", "N", "Ga", "N", "Ga", "N", "Ga", "N", "Ga", "N", "Ga", "N", "Ga", "N", "Ga", "N", "Ga", "N", "Ga", "N", "Ga", "N", "Ga", "N", "Ga", "N", "Ga", "N", "Ga", "N", "Ga", "N", "Ga", "N", "Ga", "N", "Ga", "N", "Ga", "N", "Ga", "N", "Ga", "N", "Ga", "N", "Ga", "N", "Ga", "N", "Ga", "N", "Ga", "N", "Ga", "N", "Ga", "Ga", "Ga", "Ga", "N", "N", "N", "N", "N", "N", "Ga", "Ga", "N", "Ga", "Ga", "N", "N", "Ga", "Ga", "Ga", "N", "Ga", "N", "N", "Ga", "N", "N", "N", "N", "Ga", "Ga", "Ga", "Cu", "As", "Cu", "As", "As", "As", "Cu", "Cu", "Cu", "Cu", "Cu", "Cu", "As", "As", "As", "As", "Cu", "Cu", "Cu", "Cu", "Cu", "Cu", "Cu", "Cu", "As", "As", "As", "As", "Cu", "Cu", "Cu", "Cu", "Cu", "Cu", "Cu", "Cu", "As", "As", "As", "As", "Cu", "Cu", "Cu", "Cu", "Cu", "Cu", "Cu", "Cu"], "cartesian_positions_angstrom": [[-4.453, 9.141, -14.966], [0.983, 1.8, -14.873], [-3.834, 4.623, -14.826], [0.501, 6.344, -14.843], [-1.794, 7.538, -14.978], [2.817, 4.945, -14.817], [-1.236, 3.191, -14.707], [-6.136, 5.942, -14.746], [0.736, 4.161, -13.578], [-3.631, 6.875, -13.529], [-6.597, 7.995, -13.427], [-1.506, 5.431, -13.313], [-5.776, 3.931, -13.231], [-7.661, 5.611, -12.615], [-3.66, 4.763, -12.367], [0.663, 6.185, -12.291], [-4.684, 8.489, -12.088], [-1.424, 3.159, -12.042], [1.103, 2.522, -11.899], [-1.343, 7.383, -11.704], [1.529, 5.222, -10.159], [-7.979, 5.253, -10.148], [-4.713, 5.062, -10.116], [1.566, 3.24, -10.128], [-4.765, 8.472, -10.109], [-4.793, 3.147, -9.996], [-1.581, 3.338, -10.021], [-1.573, 5.24, -10.014], [-6.337, 5.83, -9.29], [-0.028, 0.651, -9.25], [-6.368, 7.777, -9.268], [-3.206, 5.833, -9.153], [-3.191, 7.765, -9.17], [-3.156, 2.615, -9.162], [0.025, 5.853, -9.106], [-0.046, 2.621, -9.163], [-6.38, 8.417, -7.414], [-6.37, 5.189, -7.388], [-6.386, 10.377, -7.386], [-3.204, 8.438, -7.342], [-3.185, 5.184, -7.316], [0.004, 5.186, -7.301], [0.007, 3.23, -7.321], [-3.179, 3.24, -7.304], [-7.97, 5.826, -6.478], [-4.797, 5.839, -6.446], [1.614, 5.827, -6.427], [-1.596, 5.839, -6.414], [-4.794, 7.795, -6.443], [-7.96, 7.782, -6.445], [-1.598, 7.794, -6.429], [-1.59, 2.59, -6.41], [-1.595, 5.194, -4.583], [-1.591, 3.24, -4.583], [1.6, 5.188, -4.59], [1.6, 3.23, -4.606], [-4.787, 5.196, -4.597], [-4.786, 3.242, -4.592], [-7.97, 5.197, -4.611], [-4.789, 8.434, -4.605], [-3.188, 2.599, -3.682], [0.0, 5.836, -3.682], [0.0, 2.599, -3.682], [0.0, 0.642, -3.682], [-3.188, 7.792, -3.682], [-3.188, 5.836, -3.682], [-6.377, 7.792, -3.682], [-6.377, 5.836, -3.682], [0.0, 5.196, -1.841], [0.0, 3.239, -1.841], [0.0, 0.002, -1.841], [-6.377, 8.433, -1.841], [-3.188, 5.196, -1.841], [-3.188, 3.239, -1.841], [-6.377, 5.196, -1.841], [-3.188, 8.433, -1.841], [-1.594, 2.599, -0.92], [1.594, 5.836, -0.92], [1.594, 2.599, -0.92], [-7.971, 5.836, -0.92], [-4.783, 2.599, -0.92], [-1.594, 5.836, -0.92], [-4.783, 7.792, -0.92], [-4.783, 5.836, -0.92], [1.594, 5.196, 0.92], [1.594, 3.239, 0.92], [-7.971, 5.196, 0.92], [-4.783, 8.433, 0.92], [-1.594, 5.196, 0.92], [-1.594, 3.239, 0.92], [-4.783, 5.196, 0.92], [-4.783, 3.239, 0.92], [0.0, 2.599, 1.841], [0.0, 0.642, 1.841], [-6.377, 7.792, 1.841], [-6.377, 5.836, 1.841], [-3.188, 2.599, 1.841], [0.0, 5.836, 1.841], [-3.188, 7.792, 1.841], [-3.188, 5.836, 1.841], [0.0, 0.002, 3.682], [-6.377, 8.433, 3.682], [-6.377, 5.196, 3.682], [-3.188, 8.433, 3.682], [0.0, 5.196, 3.682], [0.0, 3.239, 3.682], [-3.188, 5.196, 3.682], [-3.188, 3.239, 3.682], [1.593, 2.596, 4.583], [-7.968, 5.836, 4.583], [-4.777, 7.785, 4.59], [-4.777, 5.828, 4.606], [-1.598, 2.598, 4.597], [1.592, 5.839, 4.592], [-4.782, 2.6, 4.611], [-1.6, 5.837, 4.604], [-7.966, 5.188, 6.412], [1.59, 5.198, 6.43], [-4.771, 5.186, 6.446], [-1.606, 5.199, 6.442], [1.593, 3.243, 6.414], [-4.762, 8.424, 6.428], [-1.608, 3.243, 6.444], [-4.781, 3.23, 6.476], [0.01, 0.642, 7.306], [-6.369, 5.827, 7.323], [-6.372, 7.783, 7.302], [0.004, 2.587, 7.315], [-0.016, 5.841, 7.34], [-3.196, 7.781, 7.386], [-3.18, 2.593, 7.386], [-3.192, 5.821, 7.413], [-6.351, 8.448, 9.108], [-6.422, 5.216, 9.165], [-6.344, 10.404, 9.164], [-0.004, 5.169, 9.169], [-0.017, 3.236, 9.151], [-3.179, 5.18, 9.267], [-3.216, 8.441, 9.25], [-3.146, 3.233, 9.285], [-7.951, 7.835, 10.014], [-7.957, 5.933, 10.026], [1.583, 5.743, 9.996], [-1.577, 5.876, 10.11], [-4.809, 5.833, 10.131], [-1.524, 2.464, 10.112], [-4.786, 2.656, 10.148], [-4.844, 7.814, 10.158], [1.826, 4.783, 11.71], [-5.268, 5.099, 11.898], [-7.788, 5.732, 12.041], [-1.484, 5.879, 12.092], [-5.719, 8.778, 12.28], [-0.479, 2.17, 12.363], [-4.425, 3.009, 12.605], [0.611, 6.554, 13.257], [1.696, 2.798, 13.293], [-3.415, 5.425, 13.43], [-0.353, 4.286, 13.474], [-5.635, 6.753, 13.58], [-2.956, 3.362, 14.752], [-7.626, 5.813, 14.704], [-3.584, 7.56, 14.828], [1.417, 4.959, 14.964], [-5.887, 8.96, 14.809], [-0.636, 2.057, 14.836], [-5.403, 4.417, 14.873], [-1.278, 6.586, 14.965], [-3.258, 5.435, 16.097], [1.557, 2.684, 16.036], [-0.798, 4.238, 16.091], [-5.645, 6.682, 16.164], [-5.313, 4.532, 17.443], [-0.522, 1.95, 17.364], [-1.188, 6.257, 17.464], [-5.978, 8.858, 17.429], [-3.561, 7.664, 17.375], [1.277, 5.014, 17.429], [-2.95, 3.144, 17.276], [-7.695, 5.679, 17.389], [-5.653, 6.672, 18.753], [-0.882, 4.044, 18.682], [-3.254, 5.386, 18.686], [1.492, 2.724, 18.679], [-7.706, 5.841, 20.049], [-2.915, 3.232, 19.952], [-3.578, 7.543, 19.975], [1.19, 4.969, 19.929], [-5.936, 8.933, 19.94], [-1.154, 6.354, 20.063], [-5.34, 4.404, 20.029], [-0.548, 1.835, 20.13], [1.588, 2.926, 21.275], [-3.255, 5.365, 21.25], [-5.618, 6.59, 21.392], [-0.872, 4.12, 21.29]]}}], "run_times": ["structure search with the learned potential PET-MAD, 2 runs (190 to 196 atoms): 1,516 to 1,670 s each on 16 vCPUs (AMD EPYC).", "r²SCAN relaxation in our DFT code, 2 runs (190 to 196 atoms): 319 to 332 s each on 16 vCPUs (AMD EPYC).", "r²SCAN single point in our DFT code (190 atoms): 3,500 s on 16 vCPUs (AMD EPYC).", "r²SCAN single point in our DFT code (196 atoms): 251 s on 60 vCPUs (Intel Xeon)."]}